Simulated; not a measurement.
{"formula": "Ca2Pt4InAl3", "space_group": "P-4m2", "property": "plasma frequency and Fermi velocity", "method": {"name": "r²SCAN", "program": "The DFT code and BoltzTraP2 26.3.1", "known_error": "In our tests on 28 metals, its plasma frequencies missed the measured ones by 13% in the median and were mostly too high, most of all in the magnets Fe and FeSn, at 1.7 and 2.6 times the measured."}, "notes": ["BoltzTraP2 interpolated the bands from 115 irreducible k-points. The sums over the Fermi surface are at 300 K, without spin–orbit coupling. The plasma frequency is Drude's, unscreened. All electrons are taken to have one mean free path λ, which isn't calculated. Correlations that make electrons heavier are left out."], "values": {"plasma_frequency_eV": 4.85, "rms_fermi_velocity_1e5_m_per_s": 6.48, "resistivity_times_mean_free_path_1e-16_ohm_m2": 14.3, "lowest_plasma_frequency_eV": 3.66, "highest_plasma_frequency_eV": 5.35, "resistivity_times_mean_free_path_along_best_axis_1e-16_ohm_m2": 11.5, "resistivity_times_mean_free_path_along_worst_axis_1e-16_ohm_m2": 27.9}, "structure": {"cell": {"a": 4.365, "c": 10.27}, "sites": [["Ca", "2g", 0, 0.5, 0.2382], ["Pt", "1a", 0, 0, 0], ["Pt", "1b", 0.5, 0.5, 0], ["Pt", "2g", 0, 0.5, 0.6449], ["In", "1c", 0.5, 0.5, 0.5], ["Al", "1d", 0, 0, 0.5], ["Al", "2g", 0, 0.5, 0.882]], "relaxed_in": "r²SCAN", "starting_structure": "a calculated one from the Alexandria database"}, "ground_state": {"method": "r²SCAN", "program": "dft", "energy_above_hull_meV_per_atom": 51, "magnetic_order": "none"}, "notes_on_the_results": {"notes": ["The plasma frequency is 5.35 eV in the ab plane and 3.66 along c, with a root mean square of 4.85. On their own k-mesh, these sums have 0.42 states per eV and atom at the Fermi level.", "The resistivity times λ is 11.5 × 10⁻¹⁶ Ω m² in the ab plane and 27.9 along c, with a harmonic mean of 14.3."]}, "run_times": {"this_property": ["r²SCAN single point with band energies (10 atoms, 256 k-points, bands at 50 k-points): 24 s on 4 vCPUs (AMD EPYC).", "r²SCAN single point with band energies, 2 runs (10 atoms, 256 k-points): 15 s (bands at 115 k-points) and 21 s (bands at 320 k-points) on 16 vCPUs (AMD EPYC).", "BoltzTraP2, band interpolation and Boltzmann transport, 2 runs (10 atoms, 10 bands): 6 s (115 irreducible k-points) and 7 s (50 irreducible k-points) on 4 vCPUs (AMD EPYC).", "Together these used 12 vCPU-minutes."]}}